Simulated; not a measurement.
{"formula": "Cu2CdSiTe2Se2", "space_group": "Fmm2", "property": "band gap", "method": {"name": "HSE06, without phonons or spin–orbit coupling, but for the values that name the coupling", "program": "dft", "known_error": "In our tests on 80 compounds of Cu or Ag, HSE06 missed the measured gap by 0.35 eV on average, and was usually too narrow."}, "notes": ["The change that spin–orbit coupling makes to the gap is from HSE06 made self-consistent with it."], "values": {"band_gap_eV": 1.18, "gap_type": "direct", "valence_top_at": "Γ", "conduction_bottom_at": "Γ", "least_direct_gap_eV": 1.18, "band_gap_with_spin_orbit_eV": 1.06, "least_direct_gap_with_spin_orbit_eV": 1.06}, "structure": {"cell": {"a": 8.345, "b": 8.417, "c": 11.274}, "sites": [["Cu", "8b", 0.25, 0.25, 0], ["Cd", "4a", 0, 0, 0.227], ["Si", "4a", 0, 0, 0.7295], ["Te", "8c", 0, 0.2309, 0.8714], ["Se", "8d", 0.2215, 0, 0.6046]], "relaxed_in": "r²SCAN+rVV10", "starting_structure": "a calculated one from the Open Quantum Materials Database"}, "ground_state": {"method": "r²SCAN+rVV10", "program": "dft", "energy_above_hull_meV_per_atom": 32, "band_gap_eV": 0.58, "band_gap_with_spin_orbit_eV": 0.49, "magnetic_order": "none"}, "run_times": {"this_property": ["HSE06 single point with band energies (8 atoms, 75 k-points, bands at 1 k-point): 49 s on 16 vCPUs (AMD EPYC).", "HSE06 single point (8 atoms, 16 k-points): 11 s on 16 vCPUs (AMD EPYC).", "HSE06+SOC single point (8 atoms, 16 k-points): 67 s on 16 vCPUs (AMD EPYC).", "Together these used 34 vCPU-minutes."]}}